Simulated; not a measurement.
{"formula": "ZrOTe", "space_group": "P4/nmm", "property": "point defect", "of": {"defect": "interstitial Zr"}, "method": {"name": "HSE06 supercell at one k-point, with the atoms held where r²SCAN+rVV10 left them after a search in PBEsol, and corrected for its size", "program": "VASP 6.6.1, with our DFT code for the band gap and the permittivities, and pydefect 0.10.1 for the correction"}, "notes": ["Charges from +4 to +2 were calculated, in a supercell of 48 atoms whose images lie 10.3 Å apart. There, at one mean-value k-point, away from Γ, VASP relaxed ten defect structures with PBEsol, and then, with r²SCAN+rVV10, the best at each charge that the defect held. A relaxation stops, often at its first step in the second functional, once it is predicted to gain under 4 meV more in the first or 8 meV in the second, and that gain is counted. One that runs out of steps may have up to 50 meV left. The size correction (after Kumagai and Oba) uses a static permittivity of 11 to 24 by axis.", "Where Zr has a partly filled d or f shell, its levels are less sure, since its structures and spins come from semilocal functionals, and a hybrid too can misplace such a shell.", "Each charge's spin was chosen at a k-point that splits degenerate levels, and in PBEsol unless another came close there, so a higher one may be the true one. Only its likeliest places were calculated, so a lower one may have been missed. Only the nearest neighbours are listed, so longer bonds may be left out.", "The remaining notes are on the crystal's structure and ground state.", "With spin–orbit coupling a gap in r²SCAN+rVV10 is usually too narrow, so it needn't be nearer the real one than the gap without."], "caution": "The crystal's structure or ground state is in some doubt; see the notes after the results.", "values": {"host_band_gap_eV": 1.29, "stable_charges": null, "transition_levels": [{"charges": "+3/+2", "above_valence_band_eV": 0.48, "below_conduction_band_eV": 0.81}, {"charges": "+2/+1", "above_valence_band_eV": null, "below_conduction_band_eV": null}, {"charges": "+1/0", "above_valence_band_eV": null, "below_conduction_band_eV": null}]}, "structure": {"origin_choice": 2, "cell": {"a": 3.646, "c": 8.987}, "sites": [["Zr", "2c", 0.25, 0.25, 0.1334], ["O", "2a", 0.75, 0.25, 0], ["Te", "2c", 0.25, 0.25, 0.6818]], "relaxed_in": "r²SCAN+rVV10", "starting_structure": "a calculated one from the Alexandria database"}, "ground_state": {"method": "r²SCAN+rVV10", "program": "our DFT code", "energy_above_hull_meV_per_atom": 21, "magnetic_order": "none"}, "notes_on_the_results": {"notes": ["VASP then ran HSE06 on three of the defect's structures and on the perfect cell, with the atoms held. Those are the states that were stable in r²SCAN or might become so, with any other spin that lay lowest in PBEsol but that neither of the two could hold, and the hybrid hasn't tested any other charge. The valence-band top is the perfect cell's highest level, moved by r²SCAN's step from its k-point to the true top, and the gap of 1.3 eV is HSE06's by our DFT code. These values leave out spin–orbit coupling, which narrows the ground state's gap by 0.23 eV.", "As the Fermi level rises through the gap, the defect's charge seems to go from +3 to +2, then +1, then 0. (+3/+2) lies 0.48 eV above the valence-band top and 0.81 eV below the conduction-band bottom. (+2/+1) isn't settled: at a charge of +1, its electron might trap itself in so polar a crystal, and no distortion that would trap it was calculated. (+1/0) isn't settled: at a charge of +1, its electron might trap itself in so polar a crystal, and no distortion that would trap it was calculated. It isn't known whether the defect can turn negative.", "Counting from the valence-band top, the study from r²SCAN+rVV10's energies, in the same gap, has (+3/+2) at 0.49 eV; (+2/+1) not settled; (+1/0) not settled. Not all of that study's levels are settled.", "At a charge of +3, with one unpaired electron and 84% of the atoms' spin on two Zr, it has 5 Te at 2.68 to 3.03 Å and 1 Zr at 2.95 Å. At a charge of +2, it has 5 Te at 2.63 to 3.17 Å and 1 Zr at 2.93 Å.", "The remaining notes are on the crystal's structure and ground state.", "At its size, the gap in r²SCAN+rVV10 is typically 20 to 40% too narrow, by our tests, and can be under half the real one."], "on_the_method": {"known_error": "This sort of defect wasn't checked systematically, but donors' levels deeper than 0.1 eV were 0.3 eV from measured ones on average, and anion vacancies' 0.5 eV."}}, "run_times": {"this_property": ["Our DFT code, r²SCAN single point, 2 runs (6 atoms): 6 s (100 k-points) and 6 s (294 k-points) on 4 vCPUs (AMD EPYC).", "Our DFT code, r²SCAN single point with band energies, 2 runs (6 atoms, 196 k-points): 7 s (bands at 17 k-points) and 11 s (bands at 123 k-points) on 4 vCPUs (AMD EPYC).", "Our DFT code, HSE06 single point with band energies (6 atoms, 128 k-points, bands at 2 k-points): 37 s on 16 vCPUs (Intel Xeon).", "Our DFT code, r²SCAN single point with band energies (6 atoms, 144 k-points, bands at 4 k-points): 7 s on 4 vCPUs (Intel Xeon).", "Our DFT code, r²SCAN DFPT Γ-point phonons, permittivity and Born charges with their ground state (6 atoms, 196 k-points, 1,176-point k-mesh for the density and further k-points of its own for the field's response): 56 s on 16 vCPUs (Intel Xeon).", "pydefect, finite-size charge corrections, 17 runs: 1 to 2 s each on 4 vCPUs, summing to 31 s.", "Its runs, timed or not, include those on the perfect crystal, and the semilocal search for the defect's structures."]}}